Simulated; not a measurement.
{"formula": "C9H11Cl3N2O5", "space_group": "P-1", "property": "orbital make-up of the electronic states", "method": {"name": "r²SCAN+rVV10, with Löwdin's projections of the states", "program": "our DFT code", "known_error": "In our tests on 61 crystals, our DFT code and VASP agreed within 0.05 eV on a centre and 1 point on a share nine times in ten, but another choice of orbitals often changes a share by 10 to 60% of itself, and typically moves a centre by 0.1 eV, or by 0.3 for an early metal's d and 0.7 for a metal's p."}, "notes": ["Our DFT code projects the states on free atoms' orbitals, made orthogonal by Löwdin's method, and our own script averages over energy, so counts and shares are approximate.", "A shell's centre is the mean energy of the middle 80% of its filled states, over all its element's atoms, and its marks are the means around their 10% and 90% points. Its count includes its share of the bonds, so a formally empty shell has one too.", "What a shell has below the lowest energy that is counted, as in the 2s bands of N, O and F, is left out, so its count can be short.", "Energies are from the valence-band top, and states are counted down to −12 eV. A shell may have gaps between its marks, so its centre is a mean and needn't be a level. Weight in a distant band can pull a mark far out, and the centre too.", "The shares of the highest filled and the lowest empty state are means over any states that are degenerate with them. Those within 0.3 eV can differ, since a flatter band nearby can outweigh that state.", "The rest of the states lies in shells that aren't named, such as most elements' outer s, or in no orbital, as between the atoms.", "The remaining notes are on the crystal's structure and ground state.", "In a crystal of molecules, the gap in r²SCAN+rVV10 was typically 35 to 45% narrower than by G₀W₀ in our tests."], "values": {"filled_shells": {"C 2p": {"electrons_per_atom": 2.6, "centre_eV": -4.58, "lower_mark_eV": -9.1, "upper_mark_eV": -0.7}, "H 1s": {"electrons_per_atom": 0.6, "centre_eV": -5.72, "lower_mark_eV": -9.4, "upper_mark_eV": -2.8}, "O 2p": {"electrons_per_atom": 4.6, "centre_eV": -3.09, "lower_mark_eV": -7.6, "upper_mark_eV": -0.6}, "N 2p": {"electrons_per_atom": 2.9, "centre_eV": -7.19, "lower_mark_eV": -8.9, "upper_mark_eV": -4.1}, "Cl 3p": {"electrons_per_atom": 5.0, "centre_eV": -2.6, "lower_mark_eV": -6.4, "upper_mark_eV": -1.0}}, "shares_within_0.3_eV_of_the_valence_band_top_percent": {"C 2p": 73, "O 2p": 15, "H 1s": 4, "Cl 3p": 4, "N 2p": 2, "the rest": 1}, "shares_within_0.3_eV_of_the_conduction_band_bottom_percent": {"O 2p": 42, "C 2p": 29, "N 2p": 25, "H 1s": 1, "the rest": 3}, "shares_of_the_highest_filled_state_percent": {"C 2p": 73, "O 2p": 16, "H 1s": 4, "Cl 3p": 4, "N 2p": 2, "the rest": 1}, "shares_of_the_lowest_empty_state_percent": {"O 2p": 43, "C 2p": 28, "N 2p": 25, "H 1s": 1, "the rest": 3}}, "structure": {"cell": {"a": 6.7, "b": 8.074, "c": 12.219, "alpha": 101.8, "beta": 94.19, "gamma": 96.4}, "sites": [["C", "2i", 0.0943, 0.1788, 0.1716], ["C", "2i", 0.2392, 0.0832, 0.5218], ["C", "2i", 0.2517, 0.2015, 0.0848], ["C", "2i", 0.2587, 0.2453, 0.5893], ["C", "2i", 0.2991, 0.9509, 0.5679], ["C", "2i", 0.337, 0.2775, 0.7019], ["C", "2i", 0.3462, 0.4508, 0.7755], ["C", "2i", 0.3818, 0.9772, 0.6784], ["C", "2i", 0.3993, 0.1407, 0.7434], ["H", "2i", 0.057, 0.6662, 0.0571], ["H", "2i", 0.1616, 0.5055, 0.0693], ["H", "2i", 0.179, 0.0582, 0.4347], ["H", "2i", 0.2136, 0.3504, 0.5547], ["H", "2i", 0.2183, 0.4542, 0.8264], ["H", "2i", 0.3363, 0.5468, 0.7251], ["H", "2i", 0.3838, 0.2219, 0.9149], ["H", "2i", 0.3798, 0.7446, 0.1251], ["H", "2i", 0.4304, 0.8729, 0.7121], ["H", "2i", 0.4813, 0.9419, 0.12], ["H", "2i", 0.5158, 0.5134, 0.1672], ["O", "2i", 0.1559, 0.6249, 0.1036], ["O", "2i", 0.2068, 0.2902, 0.0152], ["O", "2i", 0.2192, 0.7599, 0.3981], ["O", "2i", 0.3124, 0.6611, 0.5432], ["O", "2i", 0.4085, 0.1361, 0.094], ["N", "2i", 0.2756, 0.7787, 0.4982], ["N", "2i", 0.4837, 0.1708, 0.8598], ["Cl", "2i", 0.1068, 0.9857, 0.2182], ["Cl", "2i", 0.1568, 0.3564, 0.2875], ["Cl", "2i", 0.1557, 0.8234, 0.8882]], "relaxed_in": "r²SCAN+rVV10", "starting_structure": "a measured one from the Crystallography Open Database"}, "ground_state": {"method": "r²SCAN+rVV10", "program": "our DFT code", "energy_above_hull_meV_per_atom": 343, "magnetic_order": "none"}, "notes_on_the_results": {"notes": ["The remaining notes are on the crystal's structure and ground state.", "Its volume ends 7% smaller than in the measured structure from which it began. The calculation leaves out thermal and zero-point expansion."]}, "run_times": {"this_property": ["Our DFT code, r²SCAN+rVV10 single point with density of states (60 atoms, 48 k-points, 315-point k-mesh for the density of states): 3.8 min on 16 vCPUs (Intel Xeon)."]}}